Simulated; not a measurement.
{"formula": "Zr7Sn", "space_group": "Fm-3m", "property": "Bader charges", "method": {"name": "r²SCAN, with Bader's analysis of the density", "program": "our DFT code", "known_error": "In our tests on over 100 crystals, our DFT code's and VASP's mean charges of an element differed by 0.01 e in the median, and by about 0.3 e at most, in perchlorates, where our DFT code's match a calculation with all the electrons."}, "notes": ["Sites are numbered by element in the order of the structure's list, and are given only where an element's atoms differ by 0.05 e or more.", "A Bader charge is not an oxidation state: in a salt it's usually smaller, and in an alloy it also counts how the atoms share the space.", "Our own script averages the atoms' charges, and gives any maximum of the density on a bond between two like atoms of a non-metal or metalloid to those atoms.", "Electrons between the atoms, as in an electride, count as an atom's unless the density has a maximum there.", "The values leave out spin–orbit coupling."], "structure": {"cell": {"a": 9}, "sites": [["Zr", "4a", 0, 0, 0], ["Zr", "24d", 0, 0.25, 0.25], ["Sn", "4b", 0.5, 0.5, 0.5]], "relaxed_in": "r²SCAN", "starting_structure": "a calculated one from the Alexandria database"}, "values": {"mean_charges_e": {"Zr": 0.23, "Sn": -1.59}, "charges_of_unlike_sites_e": {"Zr1": -0.12, "Zr2": 0.28}, "mean_basin_volumes_Å3": {"Zr": 21.7, "Sn": 30.2}}, "ground_state": {"method": "r²SCAN", "program": "our DFT code", "energy_above_hull_meV_per_atom": 64, "magnetic_order": "none"}, "run_times": {"this_property": ["Our DFT code, r²SCAN single point with Bader charges (8 atoms, 8×8×8 k-mesh): 18 s on 4 vCPUs (AMD EPYC)."]}}